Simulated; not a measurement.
{"formula": "W2MoTe4Se2", "space_group": "P-6m2", "property": "Bader charges", "method": {"name": "r²SCAN+rVV10, with Bader's analysis of the density", "program": "our DFT code", "known_error": "In our tests on over 100 crystals, our DFT code's and VASP's mean charges of an element differed by 0.01 e in the median, and by about 0.3 e at most, in perchlorates, where our DFT code's match a calculation with all the electrons."}, "notes": ["A Bader charge is not an oxidation state: in a salt it's usually smaller, and in an alloy it also counts how the atoms share the space.", "Our own script averages the atoms' charges, and gives any maximum of the density on a bond between two like atoms of a non-metal or metalloid to those atoms.", "The values leave out spin–orbit coupling.", "The remaining notes are on the crystal's structure and ground state.", "With spin–orbit coupling a gap in r²SCAN+rVV10 is usually too narrow, so it needn't be nearer the real one than the gap without."], "caution": "The crystal's structure or ground state is in some doubt; see the notes after the results.", "structure": {"cell": {"a": 3.457, "c": 21.459}, "sites": [["W", "2g", 0, 0, 0.3161], ["Mo", "1c", "1/3", "2/3", 0], ["Te", "2h", "1/3", "2/3", 0.2307], ["Te", "2h", "1/3", "2/3", 0.4015], ["Se", "2g", 0, 0, 0.075]], "relaxed_in": "r²SCAN+rVV10", "starting_structure": "a calculated one from the Alexandria database"}, "values": {"mean_charges_e": {"W": 0.7, "Mo": 1.11, "Te": -0.34, "Se": -0.57}, "mean_basin_volumes_Å3": {"W": 16.4, "Mo": 14.7, "Te": 30.8, "Se": 25.7}}, "ground_state": {"method": "r²SCAN+rVV10", "program": "our DFT code", "energy_above_hull_meV_per_atom": 76, "magnetic_order": "none"}, "notes_on_the_results": {"notes": ["The remaining notes are on the crystal's structure and ground state.", "Another structure of this formula, one from the Materials Project in space group P3m1, lies 24 meV per atom below the crystal.", "In r²SCAN+rVV10, a gap as narrow as this crystal's is often half the real one, or less."]}, "run_times": {"this_property": ["Our DFT code, r²SCAN+rVV10 single point with Bader charges (9 atoms, 242 k-points): 55 s on 4 vCPUs (Intel Xeon)."]}}